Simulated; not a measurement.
{"formula": "EuPd3Al2", "space_group": "P6/mmm", "property": "orbital make-up of the electronic states", "method": {"name": "r²SCAN, with Löwdin's projections of the states", "program": "our DFT code", "known_error": "In our tests on 61 crystals, our DFT code and VASP agreed within 0.05 eV on a centre and 1 point on a share nine times in ten, but another choice of orbitals often changes a share by 10 to 60% of itself, and typically moves a centre by 0.1 eV, or by 0.3 for an early metal's d and 0.7 for a metal's p."}, "notes": ["Our DFT code projects the states on free atoms' orbitals, made orthogonal by Löwdin's method, and our own script averages over energy, so counts and shares are approximate.", "A shell's centre is the mean energy of the middle 80% of its filled states, over all its element's atoms, and its marks are the means around their 10% and 90% points. Its count includes its share of the bonds, so a formally empty shell has one too.", "Energies are from the Fermi level, and states are counted down to −12 eV, or −17 for Eu 5d and Al 3p. A shell may have gaps between its marks, so its centre is a mean and needn't be a level. Weight in a distant band can pull a mark far out, and the centre too.", "Densities of states are of both spins, and are converged to about 5%, except beside narrow peaks and in dips. Those at the Fermi level are averaged over about 0.1 eV, so beside a steep edge they take in its tail.", "The rest of the states lies in shells that aren't named, such as most elements' outer s, or in no orbital, as between the atoms. Most metals' empty p shells aren't projected on, so their neighbours' counts and shares take in part of that weight.", "The d shell of Eu is wide enough to take in part of the neighbours' states, so its weight in the filled states and at the Fermi level can be too high.", "These states are calculated without spin–orbit coupling, which would split Eu 4f.", "The remaining notes are on the crystal's structure and ground state.", "r²SCAN puts Eu's filled 4f levels too high, which narrows the gap of a compound of divalent Eu or closes it, and its volume can be 5% too small.", "r²SCAN can choose the wrong magnetic order in a metal."], "structure": {"cell": {"a": 5.642, "c": 3.935}, "sites": [["Eu", "1a", 0, 0, 0], ["Pd", "3g", 0.5, 0, 0.5], ["Al", "2c", "1/3", "2/3", 0]], "relaxed_in": "r²SCAN", "starting_structure": "a calculated one from the Open Quantum Materials Database"}, "values": {"filled_shells": {"Eu 5d": {"electrons_per_atom": 1.5, "centre_eV": -3.26, "lower_mark_eV": -6.9, "upper_mark_eV": -0.5}, "Eu 4f": {"electrons_per_atom": 6.8, "centre_eV": -0.33, "lower_mark_eV": -0.5, "upper_mark_eV": -0.2}, "Pd 4d": {"electrons_per_atom": 9.3, "centre_eV": -3.67, "lower_mark_eV": -5.3, "upper_mark_eV": -2.3}, "Al 3p": {"electrons_per_atom": 2.0, "centre_eV": -3.32, "lower_mark_eV": -6.2, "upper_mark_eV": -0.7}}, "states_at_the_fermi_level_per_eV_per_atom": 0.43, "mean_states_per_eV_per_atom_in_ranges_from_the_fermi_level": {"−1.5 to 0 eV": 1.09, "−0.3 to 0 eV": 1.59, "0 to 0.3 eV": 0.43, "0 to 1.5 eV": 0.52}, "shares_at_the_fermi_level_percent": {"Eu 4f": 29, "Al 3p": 24, "Eu 5d": 19, "Pd 4d": 14, "the rest": 14}, "states_at_the_fermi_level_per_eV_per_atom_of_its_element": {"Eu 5d": 0.49, "Eu 4f": 0.75, "Pd 4d": 0.12, "Al 3p": 0.31}}, "ground_state": {"method": "r²SCAN", "program": "our DFT code", "energy_above_hull_meV_per_atom": 0, "magnetic_order": "ferromagnetic"}, "notes_on_the_results": {"notes": ["Within 1.5 eV of the Fermi level the density of states, per eV and atom and averaged over about 0.1 eV, is highest (4.73) at −0.30 eV. It stays above half of that from −0.42 to −0.23 eV. Within 1.5 eV of the Fermi level it is lowest (0.39) at −0.70 eV."]}, "run_times": {"this_property": ["Our DFT code, r²SCAN single point with density of states, 2 runs (6 atoms, 3,332-point k-mesh for the density of states, spin-polarised): 10 s (441 k-points) and 19 s (1,694 k-points) on 16 vCPUs (AMD EPYC)."]}}